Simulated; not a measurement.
{"material": "amorphous SiO₂/largely crystalline HfO₂ with an oxide layer of 75% La and 25% Zr", "family": "dipole layers between amorphous silica and largely crystalline hafnia", "design": {"dopant": "La", "codopant": "Zr", "share": 25}, "added_cations_1e14_per_cm2": {"La": 5.44, "Zr": 1.81}, "method": "Learned potentials made this structure. NEP89 quenched the two films, and PET-MAD relaxed them, and then, with every mass set to 25 u, melted the middle of the stack at 5000 K, held it at 3200 K for 4.5 ps, cooled it to 1400 K in 9 ps and then to 100 K, and relaxed it. r²SCAN at 500 eV (PAW, Γ point, dipole correction) then relaxed it for up to 12 steps, towards 0.12 eV/Å. Atoms tagged 0 stayed where the potentials put them, and those tagged 2 moved as one body. The undoped stacks' and crystalline oxides' values were calculated beforehand in the DFT code, with the same PAW files. A threshold shift is the vacuum step of a blank, which is the same stack with a layer of HfO₂, less this stack's.", "check_against_measurements": "This method missed its check: for six elements, differences between mean shifts were 0.32 V off, where 0.25 was allowed and predicting no change gives 0.44. That supports a large change's direction, and not its size. The other quantities are unchecked. No measured shift was compared for Zr.", "limits": "There is no silicon channel, gate metal or fixed charge, and the layer was put at the interface by hand. The potentials have no explicit long-range electrostatics. PET-MAD's energies favour large dipoles more than r²SCAN's do, so it probably exaggerates differences between layers. The slab's free faces can set its gap. The melt's height is fixed by an assumed volume for each oxide, which the added thickness mostly repeats.", "note": "This is one small glass. Its step scatters from glass to glass by 0.6 to 1.2 V, depending on the layer, so only the mean of many is a prediction. A state's shares are as the DFT code divides it among the atoms, and another division would give other shares.", "zero_of_the_shifts": "The blank only adds HfO₂ to HfO₂, which should shift nothing, yet its vacuum step lies 0.26 ± 0.05 V from that of the stack with no layer, for an unknown cause. So the zero of these shifts is unsure by about that much, and those from the blank were mostly more negative than the measured ones.", "threshold_shift_of_all_cells_V": {"mean": -0.582, "standard_error": 0.071, "cells": 128, "mean_from_the_stack_with_no_layer": -0.317}, "r2SCAN": {"vacuum_step_hafnia_less_silica_eV": -1.598, "slab_gap_eV": 4.281, "highest_filled_state_shares": {"O": 0.94, "Si": 0.02, "Hf": 0.01, "La": 0.03, "Zr": 0.0}, "lowest_empty_state_shares": {"O": 0.4, "Si": 0.0, "Hf": 0.29, "La": 0.08, "Zr": 0.23}, "threshold_shift_V": 0.368, "largest_force_left_eV_per_angstrom": 0.129, "dopants": {"La": {"effective_coordination_number": 5.07, "oxygen_bond_angstrom": 2.433, "share_of_its_oxygens_on_Si": 0.39, "share_of_its_oxygens_on_Hf": 0.48}, "Zr": {"effective_coordination_number": 4.79, "oxygen_bond_angstrom": 2.031, "share_of_its_oxygens_on_Si": 0.44, "share_of_its_oxygens_on_Hf": 0.56}}, "Si_O_Si_bridges": 42, "oxygens_on_one_Si": 12, "O_O_bonds": 0}, "structure_from_the_learned_potentials": {"cell_angstrom": [10.5, 10.5, 30.0], "elements": "O Si O O Si Si O O O O O Si O Si O Si O O Si O O O O Si Si O Si O Si O Si O O O Si Si O O Si O O O Si O Si O Si Si Si O O O Si Si O O O Si O O O O O O O Si O O O O O O O O O Hf Hf O O O O O O O O Hf O O O O O O O Hf O O O O O O Hf Hf O O O O Hf O Hf Hf O O O Hf Hf O O O O Hf O O O Hf O Hf O O O Hf Hf Hf O Hf O Hf O Hf Hf Hf Hf O O Hf O La O O Zr La O Zr O O O La O O O O La La O O La", "tags": "100000110010011000101101101111001010101110010001001100001110001000001010212211122222122112221212211112211111122111121221112122222222221111221111111111111111111111111", "positions_angstrom": [[8.427, 9.203, 9.9], [5.124, 1.172, 6.503], [5.323, 3.706, 8.841], [8.865, 1.651, 6.206], [7.66, 2.62, 6.725], [10.136, 1.412, 7.176], [7.89, 1.16, 12.739], [3.732, 0.492, 10.673], [8.237, 4.099, 6.473], [4.528, 6.225, 8.847], [1.165, 8.207, 12.809], [8.641, 9.618, 8.333], [7.549, 8.554, 5.482], [3.555, 0.997, 12.227], [4.849, 0.732, 13.116], [0.167, 6.698, 8.867], [8.772, 8.165, 7.631], [3.753, 8.69, 9.308], [2.878, 10.002, 9.706], [9.89, 0.076, 8.055], [7.913, 6.594, 10.995], [9.966, 1.715, 14.516], [0.75, 8.021, 8.071], [1.178, 9.705, 12.162], [4.498, 6.432, 15.027], [2.434, 0.303, 8.367], [7.482, 8.199, 10.806], [3.073, 2.566, 12.193], [2.268, 3.677, 11.302], [3.259, 4.309, 10.192], [5.025, 7.752, 8.892], [9.002, 6.321, 5.663], [6.366, 1.921, 10.589], [10.246, 2.674, 8.205], [7.652, 2.299, 11.562], [6.013, 2.256, 9.038], [8.994, 2.095, 10.621], [3.163, 4.462, 7.444], [10.085, 3.02, 9.856], [1.73, 4.871, 12.264], [7.262, 8.753, 12.273], [3.552, 1.296, 6.123], [1.809, 5.321, 7.142], [2.346, 0.081, 12.874], [9.44, 5.14, 6.691], [1.423, 5.681, 8.695], [2.34, 0.419, 6.757], [9.357, 5.865, 11.143], [8.935, 7.883, 6.023], [7.305, 10.165, 7.609], [1.549, 9.591, 10.576], [7.429, 3.705, 12.331], [4.047, 4.688, 8.836], [1.264, 8.144, 6.522], [5.156, 1.198, 8.141], [0.493, 4.634, 6.421], [6.099, 8.033, 10.017], [9.248, 0.639, 13.537], [9.543, 4.492, 10.328], [9.471, 5.82, 8.169], [0.996, 1.225, 6.352], [10.416, 8.448, 5.618], [9.628, 5.813, 12.752], [2.024, 6.709, 6.275], [6.22, 2.295, 6.013], [6.49, 9.203, 6.56], [7.465, 2.416, 8.329], [5.609, 8.139, 7.416], [10.374, 6.942, 10.425], [2.268, 9.375, 6.235], [1.061, 2.886, 10.516], [5.518, 10.246, 5.826], [4.44, 4.96, 24.468], [3.043, 4.964, 20.551], [6.924, 10.209, 22.701], [8.399, 3.209, 24.088], [9.395, 6.614, 20.38], [5.615, 8.392, 20.829], [1.734, 4.852, 17.047], [1.674, 3.206, 22.702], [4.442, 8.458, 24.465], [6.921, 3.21, 22.705], [9.647, 3.218, 22.5], [4.442, 1.459, 24.465], [0.204, 3.248, 18.92], [5.809, 4.96, 22.995], [4.4, 10.211, 22.508], [8.219, 4.953, 20.759], [1.078, 8.368, 17.175], [1.674, 6.706, 22.704], [2.0, 1.454, 24.515], [9.694, 1.461, 24.454], [8.633, 9.999, 14.543], [0.561, 4.956, 22.987], [3.02, 1.436, 20.599], [7.254, 8.46, 24.516], [1.999, 4.954, 24.517], [0.282, 1.473, 20.837], [3.09, 8.486, 20.61], [0.297, 8.348, 20.783], [1.545, 1.459, 19.076], [0.564, 8.455, 22.985], [4.396, 6.711, 22.51], [5.332, 3.555, 18.649], [8.294, 8.576, 20.21], [1.193, 1.589, 17.041], [9.428, 10.278, 20.472], [2.771, 3.141, 18.797], [6.74, 8.269, 18.963], [0.564, 1.455, 22.984], [7.255, 1.458, 24.515], [8.772, 1.359, 17.09], [0.34, 6.629, 15.372], [1.592, 8.62, 19.181], [4.177, 3.136, 20.381], [2.0, 8.457, 24.516], [5.496, 6.646, 18.903], [6.923, 6.709, 22.706], [1.677, 10.206, 22.699], [1.57, 4.87, 19.144], [8.0, 6.475, 18.719], [5.138, 4.931, 15.126], [9.693, 4.961, 24.461], [9.282, 3.162, 20.352], [9.694, 8.458, 24.456], [8.4, 6.707, 24.089], [4.394, 3.214, 22.51], [9.647, 6.71, 22.5], [7.252, 4.959, 24.518], [3.145, 3.205, 24.094], [8.401, 10.207, 24.086], [5.812, 1.458, 22.994], [9.65, 10.21, 22.5], [3.147, 10.205, 24.092], [2.756, 10.235, 18.834], [6.74, 4.936, 19.282], [5.506, 1.495, 20.753], [4.115, 6.737, 20.408], [3.146, 6.705, 24.094], [5.812, 8.459, 22.993], [4.282, 10.254, 20.342], [10.481, 6.38, 18.627], [0.289, 5.04, 20.822], [2.126, 6.741, 16.564], [5.658, 9.937, 18.767], [7.232, 5.431, 13.786], [5.308, 1.712, 16.405], [5.562, 7.29, 14.162], [9.243, 6.848, 16.961], [9.95, 3.162, 16.524], [8.286, 1.353, 20.223], [1.056, 6.371, 13.427], [5.535, 4.923, 20.902], [2.569, 6.777, 18.77], [8.402, 5.416, 15.91], [6.307, 9.77, 13.959], [10.267, 10.438, 12.467], [0.146, 10.225, 18.891], [8.179, 8.522, 17.205], [2.871, 6.31, 14.541], [6.754, 1.519, 18.169], [3.93, 3.227, 16.504], [4.109, 7.108, 16.458], [8.075, 3.546, 18.652], [10.195, 10.288, 16.367]]}, "structure_after_r2SCAN": {"cell_angstrom": [10.5, 10.5, 30.0], "elements": "O Si O O Si Si O O O O O Si O Si O Si O O Si O O O O Si Si O Si O Si O Si O O O Si Si O O Si O O O Si O Si O Si Si Si O O O Si Si O O O Si O O O O O O O Si O O O O O O O O O Hf Hf O O O O O O O O Hf O O O O O O O Hf O O O O O O Hf Hf O O O O Hf O Hf Hf O O O Hf Hf O O O O Hf O O O Hf O Hf O O O Hf Hf Hf O Hf O Hf O Hf Hf Hf Hf O O Hf O La O O Zr La O Zr O O O La O O O O La La O O La", "tags": "100000110010011000101101101111001010101110010001001100001110001000001010212211122222122112221212211112211111122111121221112122222222221111221111111111111111111111111", "positions_angstrom": [[8.445, 9.193, 9.888], [5.124, 1.172, 6.503], [5.323, 3.706, 8.841], [8.865, 1.651, 6.206], [7.66, 2.62, 6.725], [10.136, 1.412, 7.176], [7.824, 1.122, 12.679], [3.706, 0.425, 10.751], [8.237, 4.099, 6.473], [4.528, 6.225, 8.847], [1.084, 8.259, 12.875], [8.641, 9.618, 8.333], [7.549, 8.554, 5.482], [3.434, 0.963, 12.275], [4.59, 0.802, 13.368], [0.167, 6.698, 8.867], [8.772, 8.165, 7.631], [3.753, 8.69, 9.308], [2.878, 9.984, 9.699], [9.89, 0.076, 8.055], [7.929, 6.584, 10.893], [10.114, 1.667, 14.13], [0.75, 8.021, 8.071], [1.074, 9.666, 12.058], [4.647, 6.122, 14.606], [2.434, 0.303, 8.367], [7.49, 8.198, 10.788], [3.039, 2.545, 12.193], [2.245, 3.558, 11.197], [3.258, 4.236, 10.155], [5.025, 7.752, 8.892], [9.002, 6.321, 5.663], [6.339, 1.819, 10.556], [10.246, 2.674, 8.205], [7.659, 2.211, 11.457], [6.013, 2.256, 9.038], [9.004, 1.993, 10.548], [3.163, 4.462, 7.444], [10.094, 2.953, 9.835], [1.622, 4.745, 12.066], [7.289, 8.783, 12.235], [3.552, 1.296, 6.123], [1.809, 5.321, 7.142], [2.146, 0.116, 12.838], [9.44, 5.14, 6.691], [1.423, 5.681, 8.695], [2.34, 0.419, 6.757], [9.345, 5.822, 11.068], [8.935, 7.883, 6.023], [7.305, 10.165, 7.609], [1.548, 9.506, 10.518], [7.488, 3.662, 12.09], [4.047, 4.688, 8.836], [1.264, 8.144, 6.522], [5.156, 1.198, 8.141], [0.493, 4.634, 6.421], [6.097, 8.043, 10.01], [9.23, 0.566, 13.349], [9.594, 4.436, 10.291], [9.471, 5.82, 8.169], [0.996, 1.225, 6.352], [10.416, 8.448, 5.618], [9.635, 5.786, 12.662], [2.024, 6.709, 6.275], [6.22, 2.295, 6.013], [6.49, 9.203, 6.56], [7.465, 2.416, 8.329], [5.609, 8.139, 7.416], [10.413, 6.91, 10.435], [2.268, 9.375, 6.235], [1.079, 2.715, 10.44], [5.518, 10.246, 5.826], [5.071, 4.376, 23.894], [3.685, 4.358, 19.984], [7.556, 9.625, 22.126], [9.031, 2.625, 23.513], [10.032, 6.017, 19.834], [6.216, 7.82, 20.283], [2.272, 4.185, 16.468], [2.306, 2.622, 22.127], [5.073, 7.874, 23.89], [7.553, 2.626, 22.131], [10.278, 2.634, 21.926], [5.074, 0.875, 23.891], [0.873, 2.625, 18.388], [6.441, 4.376, 22.421], [5.031, 9.627, 21.934], [8.849, 4.361, 20.215], [1.421, 7.826, 16.714], [2.306, 6.122, 22.13], [2.631, 0.87, 23.941], [10.326, 0.877, 23.879], [8.72, 9.963, 14.424], [1.192, 4.372, 22.412], [3.641, 0.875, 20.01], [7.885, 7.876, 23.942], [2.63, 4.37, 23.942], [0.922, 0.906, 20.287], [3.712, 7.936, 20.04], [0.921, 7.77, 20.198], [2.205, 0.906, 18.484], [1.195, 7.871, 22.41], [5.027, 6.127, 21.935], [6.054, 2.908, 18.149], [8.916, 8.073, 19.678], [1.991, 1.054, 16.389], [10.052, 9.742, 19.903], [3.458, 2.564, 18.178], [7.307, 7.74, 18.477], [1.196, 0.871, 22.41], [7.886, 0.874, 23.941], [9.558, 0.865, 16.77], [0.592, 6.0, 15.039], [2.206, 8.123, 18.636], [4.844, 2.558, 19.793], [2.631, 7.873, 23.941], [6.062, 6.077, 18.337], [7.555, 6.125, 22.131], [2.308, 9.622, 22.124], [2.211, 4.232, 18.59], [8.568, 5.998, 18.327], [5.171, 4.567, 14.633], [10.324, 4.377, 23.887], [9.922, 2.586, 19.798], [10.326, 7.873, 23.882], [9.032, 6.123, 23.514], [5.026, 2.63, 21.936], [10.278, 6.126, 21.925], [7.884, 4.375, 23.944], [3.776, 2.621, 23.52], [9.032, 9.623, 23.511], [6.443, 0.874, 22.419], [10.282, 9.626, 21.925], [3.778, 9.621, 23.517], [3.413, 9.678, 18.226], [7.352, 4.374, 18.726], [6.135, 0.904, 20.211], [4.695, 6.158, 19.839], [3.778, 6.121, 23.52], [6.444, 7.875, 22.419], [4.9, 9.698, 19.773], [11.002, 5.632, 17.987], [0.927, 4.454, 20.254], [2.415, 6.155, 16.169], [6.257, 9.422, 18.225], [7.366, 5.231, 13.647], [5.917, 0.967, 15.795], [5.753, 7.026, 13.866], [9.636, 6.381, 16.547], [10.426, 2.86, 16.109], [8.901, 0.812, 19.678], [1.133, 6.29, 13.144], [6.166, 4.351, 20.337], [3.022, 6.193, 18.298], [8.633, 4.96, 15.666], [6.343, 9.738, 14.007], [10.124, 10.339, 12.194], [0.805, 9.727, 18.337], [8.562, 8.042, 16.746], [3.046, 6.185, 14.081], [7.402, 0.973, 17.617], [4.197, 2.296, 15.598], [4.335, 6.707, 16.083], [8.764, 3.046, 18.075], [10.83, 9.893, 15.793]]}, "run_times": ["melt and quench of 2 cells with the learned potential PET-MAD, 64 runs (165 atoms): 2,070 to 5,464 s each on 4 vCPUs (AMD EPYC, Intel Xeon).", "r²SCAN relaxation, 128 runs (165 atoms): 116 to 907 s each on 16 vCPUs (AMD EPYC, Intel Xeon).", "HSE06 single point, 4 runs (165 atoms): 551 to 879 s each on 16 vCPUs (AMD EPYC, Intel Xeon)."]}